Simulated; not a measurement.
{"formula": "NbGaGe", "space_group": "Cmcm", "property": "optical response and colour of a metal", "method": {"name": "r²SCAN", "program": "dft", "known_error": "In our tests on 21 metals, its reflectance near 633 nm missed the measured one by 4 percentage points in the median, but by 19 to 28 in copper, TiN and AuAl₂, and in an earlier test by 38 in VN."}, "notes": ["The spectrum is that of independent particles, without local fields or spin–orbit coupling. The free electrons' damping isn't calculated, but taken as 0.1 eV. The transitions between bands are smeared by 0.1 eV, and their lifetimes, which would smooth peaks and dips, are left out.", "A reflectance is a flat surface's at normal incidence, and the colour is that of its mirror reflection in daylight. They and ε are means over polarisations. The film is free-standing and has that mean ε, and the sunlight is AM1.5G. The sphere is far smaller than the wavelength, and a value for a range is a mean over photon energy.", "The lowest plasmon is taken as the first energy at which ε₁ rises through zero with an ε₂ under 2, or under 5 if that zero is sharp. The strongest peak of energy loss can lie far higher. Over 8 eV ε₁ often grazes zero, so the plasmon can be many eV wide, and another zero could have counted. Its energy hasn't been tested against measurement."], "values": {"unscreened_plasma_energy_of_free_electrons_eV": 3.04, "least_unscreened_plasma_energy_over_polarisations_eV": 2.58, "polarisation_of_plasmon_and_onset": "along a", "lowest_plasmon_eV": 18.39, "interband_onset_eV": null, "reflectance_percent": {"450 nm": 48, "550 nm": 50, "633 nm": 50, "650 nm": 49}, "permittivity_at_633_nm": {"ε1": 17, "ε2": 22}, "interband_ε2": {"0.5 eV": 23, "0.75 eV": 15, "1 eV": 20, "1.25 eV": 21, "1.5 eV": 21, "2 eV": 23, "3 eV": 19, "5 eV": 18}, "colour_CIELAB": {"L*": 76, "a*": 1, "b*": 2, "C*": 2}, "sunlight_absorbed_by_an_opaque_piece_percent": 50, "daylight_through_a_10_nm_film_percent": 20, "width_of_hyperbolic_range_eV": 0.0, "absorption_of_a_small_sphere_in_water_um2_per_um3": {"400 to 700 nm": 8.2, "700 to 1350 nm": 3.7}, "mean_interband_ε2_from_800_to_2500_nm": 19}, "structure": {"cell": {"a": 3.677, "b": 14.437, "c": 3.682}, "sites": [["Nb", "4c", 0, 0.1005, 0.25], ["Ga", "4c", 0, 0.7491, 0.25], ["Ge", "4c", 0, 0.4343, 0.25]], "relaxed_in": "r²SCAN", "starting_structure": "a calculated one from the Alexandria database"}, "ground_state": {"method": "r²SCAN", "program": "dft", "energy_above_hull_meV_per_atom": 13, "magnetic_order": "none"}, "notes_on_the_results": {"notes": ["The free electrons' plasma energy is 3.04 eV (3.7 along a, 2.6 along b and 2.7 along c). The plasmon is given for light polarised along a, where the crystal conducts best. That polarisation's ε₁ first rises through zero at 0.74 eV, but with an ε₂ of 17 that is too damped to count as a plasmon. The lowest zero that is sharp, or has little loss, is the plasmon at 18.39 eV.", "Up to 8 eV, the mean ε₂ of the transitions between bands has a local peak of 23 at 2.1 eV. For light polarised along a, the ε₂ of the transitions between bands is already over 1 at 0.3 eV, the lowest energy that is looked at, so no onset is given. A clear window, in which it stays under 1 just above the plasmon, is looked for only where the plasmon lies under 5 eV.", "At 633 nm, depending on the polarisation, it reflects 45% along a, 53% along b and 53% along c, a contrast of 8 points.", "The absorption of a small sphere of it in water has no strong, clear peak between 0.5 and 5 eV, but rises to 30 μm² per μm³ by 5 eV. The sphere's plasmon needs ε₁ near −3.5 and a small ε₂.", "From 4.05 eV to 5.31 eV, ε₁ is negative for one polarisation and positive for another, and that is the widest of several such stretches. But to count as hyperbolic it has to be larger in size than ε₂ in both, and no such range is 0.05 eV wide. Within that stretch it comes nearest at 4.50 eV, where ε is −4.2 + 20i along a, 3.5 + 17i along b and 0.62 + 24i along c."]}, "run_times": {"this_property": ["r²SCAN single point with independent-particle optics (6 atoms, 576 k-points, 81 bands, k·p interpolation between the k-points): 54 s on 4 vCPUs (AMD EPYC)."]}}